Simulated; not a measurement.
{"formula": "ZrS3", "space_group": "P2_1/m", "property": "band gap", "method": {"name": "HSE06, without phonons or spin–orbit coupling, but for the values that name the coupling", "program": "dft", "known_error": "In our tests on 150 semiconductors to which it gave 1 to 4 eV, HSE06 missed the measured gap by 0.3 eV on average, and was up to about 1 eV too narrow in ionic ones."}, "notes": ["HSE06's band edges were sought on its k-mesh, at points where the ground state's bands lie at or near their edges, and where its own levels pointed to a narrower gap. So a place that symmetry doesn't fix is usually taken from those bands, and is only rough.", "Coordinates of k are in the reciprocal axes of the conventional cell."], "values": {"band_gap_eV": 1.98, "gap_type": "indirect", "valence_top_at": "near k = (0.22, 0, −0.02)", "conduction_bottom_at": "zone-boundary point k = (0, 0, 0.5)", "least_direct_gap_eV": 2.06, "least_direct_gap_at": "zone-boundary point k = (0, 0, 0.5)", "band_gap_with_spin_orbit_eV": 1.97}, "measured": ["Measured: band gap 2.0 eV (roughly, at an unstated temperature).", "Measured: optical gap 2.17 eV (monoclinic, single crystal, optical transmission).", "Measured: smallest direct gap 2.57 eV (ZrSe3 type, single crystal, E perpendicular to b, optical absorption)."], "structure": {"cell": {"a": 5.147, "b": 3.637, "c": 9.014, "beta": 97.38}, "sites": [["Zr", "2e", 0.2153, 0.25, 0.3453], ["S", "2e", 0.0274, 0.25, 0.8284], ["S", "2e", 0.626, 0.25, 0.8316], ["S", "2e", 0.7375, 0.25, 0.4456]], "relaxed_in": "r²SCAN+rVV10", "starting_structure": "a calculated one from the Materials Project"}, "ground_state": {"method": "r²SCAN+rVV10", "program": "dft", "energy_above_hull_meV_per_atom": 0, "band_gap_eV": 1.44, "magnetic_order": "none"}, "notes_on_the_results": {"notes": ["The gap with spin–orbit coupling is HSE06's, less the 0.01 eV that the coupling takes from the gap in r²SCAN on this structure."]}, "run_times": {"this_property": ["HSE06 single point with band energies (8 atoms, 96 k-points, bands at 3 k-points): 45 s on 16 vCPUs (AMD EPYC).", "r²SCAN single point, 2 runs (8 atoms): 2 s (60 k-points) and 5 s (210 k-points) on 4 vCPUs (AMD EPYC).", "r²SCAN single point with band energies, 3 runs (8 atoms, 60 k-points): from 3 s (bands at 10 k-points) to 6 s (bands at 125 k-points) on 4 vCPUs (AMD EPYC), summing to 13 s.", "r²SCAN+SOC single point with band energies (8 atoms, 60 k-points, with a search for the band edges): 2.2 min on 16 vCPUs (AMD EPYC).", "Together these used 49 vCPU-minutes.", "Of these, the runs added for a study of the band edges with spin–orbit coupling used 37 vCPU-minutes."]}}